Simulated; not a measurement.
{"formula": "NiAuBi3", "space_group": "P2_1/m", "property": "electric field gradients and quadrupole couplings", "method": {"name": "r²SCAN+rVV10", "program": "our DFT code", "known_error": "These runs use's own PAW data, which differ from the ground state's."}, "notes": ["Spin–orbit coupling is left out, which can move the gradients at and beside Au and Bi. In our tests it moved some heavy elements' by next to nothing, and Bi's in Bi₂Se₃ by over half."], "caution": "Some of these results are doubtful; see the notes after them.", "structure": {"cell": {"a": 7.746, "b": 4.021, "c": 7.911, "beta": 98.03}, "sites": [["Ni", "2e", 0.073, 0.25, 0.0843], ["Au", "2e", 0.3936, 0.25, 0.7132], ["Bi", "2e", 0.0184, 0.25, 0.715], ["Bi", "2e", 0.3481, 0.25, 0.3381], ["Bi", "2e", 0.7194, 0.25, 0.0208]], "relaxed_in": "r²SCAN+rVV10", "starting_structure": "a calculated one from the Alexandria database"}, "values": {"sites": {"Ni": {"Vzz_1e21_V_per_m2": -1.75, "asymmetry": 0.31, "isotope": "61Ni", "quadrupole_coupling_size_MHz": 6.85, "highest_NQR_line_MHz": 3.48}, "Au": {"Vzz_1e21_V_per_m2": -10.5, "asymmetry": 0.04, "isotope": "197Au", "quadrupole_coupling_size_MHz": 139, "highest_NQR_line_MHz": 69.4}, "Bi1": {"Vzz_1e21_V_per_m2": 16.3, "asymmetry": 0.54, "Vzz_axis": "at 84° to its shortest bond (to Ni)", "isotope": "209Bi", "quadrupole_coupling_size_MHz": 167, "highest_NQR_line_MHz": 27.1}, "Bi2": {"Vzz_1e21_V_per_m2": 15.3, "asymmetry": 0.68, "Vzz_axis": "along b", "isotope": "209Bi", "quadrupole_coupling_size_MHz": 156, "highest_NQR_line_MHz": 25.1}, "Bi3": {"Vzz_1e21_V_per_m2": 34.9, "asymmetry": 0.77, "Vzz_axis": "at 69° to its shortest bond (to Ni)", "isotope": "209Bi", "quadrupole_coupling_size_MHz": 356, "highest_NQR_line_MHz": 56.4}}}, "ground_state": {"method": "r²SCAN+rVV10", "program": "our DFT code", "energy_above_hull_meV_per_atom": 14, "magnetic_order": "none"}, "notes_on_the_results": {"notes": ["The gradients are for atoms at rest. Vzz is the tensor's principal value of largest size. A coupling is the size of eQVzz/h, for the isotope's tabulated quadrupole moment Q (Stone, IAEA, INDC(NDS)-0833, 2021, and for Bi arXiv:2503.19488). A site's number counts its element's sites in the structure's order.", "By Löwdin's projections in our DFT code, Bi1's p orbital along the axis of Vzz holds 1.03 electrons, and the two across it 1.10 each on average; Bi2's p orbital along the axis of Vzz holds 1.04 electrons, and the two across it 1.10 each on average; Bi3's p orbital along the axis of Vzz holds 0.97 electrons, and the two across it 1.11 each on average. These counts move charge from anions to cations, so they compare only between sites with like neighbours, and to about 0.03 electron. In our tests an imbalance of under 0.2 electron followed the gradient poorly.", "The gradient at Au is less sure than the known error says. Those of linear gold(I) were 11 to 38% too small, and those of square-planar gold(III) up to 1.9 mm/s off, most of all where the measured one is near zero.", "The gradient at Ni is less sure than the known error says. In our repeats of gradients over 0.3 × 10²¹ V/m² that passed our other checks, our DFT code's and VASP's sizes differed by over a quarter at 17 of 48 sites of Ni, against 4% of the sites of most other elements.", "At Ni and Au, a coarser mesh of k-points may change the gradient by up to a quarter, or by 0.04 × 10²¹ V/m² where it is small."]}, "run_times": {"this_property": ["Our DFT code, r²SCAN+rVV10 single point with electric field gradients (10 atoms, 1,620 k-points): 2.5 min on 16 vCPUs (Intel Xeon).", "Our DFT code, r²SCAN+rVV10 single point with electric field gradients on a coarser k-mesh as a check (10 atoms, 792 k-points): 3.5 min on 4 vCPUs (Intel Xeon).", "Our DFT code, r²SCAN+rVV10 single point (10 atoms, 360 k-points): 24 s on 16 vCPUs (AMD EPYC).", "Together these used 60 vCPU-minutes."]}}